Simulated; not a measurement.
{"material": "amorphous Fe₅₂P₂₅Co₂₃", "nominal_atomic_percent": {"Co": 23.0, "Fe": 52.0, "P": 25.0}, "how_its_cells_were_made": "The learned potential PET-OMat-S 1.0 cooled 4 melts of about 100 atoms (starting temperature 1500 to 1600 K) at 17 to 18 K/ps, with its pressure corrected to DFT's, to 45% of their starting temperature, and then to 300 K in a few ps. VASP, in r²SCAN at one k-point, with collinear spin from a ferromagnetic start, then relaxed each glass's atoms and volume at 0 K. So fast a quench leaves more disorder than a real glass has, and the composition may really crystallise or unmix.", "cell": "Number 2 of 4. One cell's values scatter about the glass's.", "atoms_in_the_cell": {"Co": 23, "Fe": 52, "P": 25}, "structure": {"method": "A learned potential's quench, relaxed in r²SCAN by VASP.", "cubic_cell_side_angstrom": 10.454, "positions_angstrom": {"Co": [[0.12, 0.56, 4.72], [3.95, 6.27, 5.18], [1.56, 1.99, 9.19], [9.8, 6.4, 9.76], [0.61, 6.31, 3.19], [5.57, 10.33, 4.15], [2.41, 0.26, 0.44], [7.53, 6.74, 0.28], [9.23, 1.27, 2.52], [7.4, 8.02, 4.38], [7.16, 0.34, 0.89], [2.31, 4.69, 6.49], [7.8, 10.27, 8.62], [3.74, 8.4, 0.7], [3.07, 8.44, 5.88], [8.24, 10.27, 4.6], [1.5, 6.23, 8.55], [4.45, 10.43, 6.56], [6.35, 1.73, 9.34], [9.83, 8.92, 9.11], [5.99, 8.72, 1.93], [0.99, 6.78, 5.87], [3.8, 3.85, 4.2]], "Fe": [[6.42, 1.45, 6.44], [1.08, 4.44, 10.1], [3.16, 2.64, 0.45], [5.82, 6.45, 3.52], [3.32, 6.0, 2.68], [9.97, 7.93, 1.27], [2.03, 0.5, 6.87], [8.46, 2.43, 4.71], [4.15, 8.2, 3.39], [5.88, 8.62, 9.9], [1.79, 6.4, 0.82], [7.8, 7.72, 8.29], [8.63, 4.28, 10.42], [0.01, 2.57, 6.45], [2.77, 10.39, 4.31], [6.03, 2.67, 4.2], [2.0, 3.77, 2.35], [3.84, 1.83, 2.63], [9.37, 9.04, 6.55], [8.2, 2.75, 7.76], [5.0, 4.05, 2.1], [6.9, 9.41, 6.49], [6.6, 6.58, 6.24], [8.66, 1.77, 10.29], [10.25, 4.82, 7.59], [4.34, 2.98, 6.5], [7.75, 5.2, 8.22], [3.49, 9.42, 8.78], [9.36, 4.08, 2.64], [7.5, 4.73, 4.14], [5.01, 7.98, 7.53], [8.96, 6.56, 5.74], [10.31, 10.45, 0.47], [8.56, 6.63, 2.88], [4.78, 0.25, 0.28], [1.53, 1.06, 2.5], [3.17, 4.16, 8.8], [5.18, 6.53, 1.12], [10.39, 4.54, 4.89], [1.42, 8.52, 7.7], [8.23, 9.26, 2.41], [2.07, 2.37, 4.93], [4.96, 5.24, 7.46], [9.94, 0.85, 8.31], [1.54, 8.32, 10.12], [3.77, 6.64, 9.48], [7.41, 2.9, 1.86], [3.97, 1.6, 8.61], [1.76, 8.74, 2.14], [9.99, 8.32, 4.2], [5.81, 4.33, 10.05], [0.24, 2.63, 0.98]], "P": [[5.24, 8.39, 5.27], [1.07, 9.3, 5.67], [5.55, 2.25, 0.81], [10.24, 5.57, 1.28], [7.07, 5.15, 1.82], [3.11, 6.7, 7.24], [3.83, 10.04, 2.23], [8.69, 0.82, 6.49], [6.02, 6.49, 9.07], [4.27, 1.48, 4.91], [8.13, 8.9, 0.07], [1.28, 10.29, 9.01], [10.39, 9.9, 2.73], [8.5, 4.28, 6.13], [3.45, 4.92, 0.57], [6.01, 3.32, 7.98], [10.11, 3.01, 9.01], [10.02, 7.13, 7.72], [5.61, 10.31, 8.41], [2.25, 2.7, 7.28], [0.18, 2.55, 3.65], [7.12, 0.92, 3.05], [2.13, 7.64, 4.07], [2.05, 5.12, 4.39], [5.5, 4.7, 5.26]]}}, "density": {"method": "The volume that VASP's r²SCAN gave after the learned potential's quench.", "known_error": "Against 31 measured amorphous metals it was 3% high on average, and its root-mean-square error in a change was 9%.", "g_per_cm3": 7.32}}